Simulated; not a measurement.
{"formula": "Li11Co2O8", "space_group": "Pmm2", "property": "altermagnetism and spin splitting", "method": {"name": "r²SCAN+U (U = 2.3 eV on Co)", "program": "dft", "known_error": "Its classing of a given order agreed with a second analysis for all 137 antiferromagnets in our tests, so it is as sure as the calculated order and structure."}, "notes": ["These values belong to the calculated collinear order, which may well not be the real one, and another order would have others.", "The remaining notes are on the crystal's structure and ground state.", "In our tests on oxides, the gap in r²SCAN with a U missed measured ones by 0.5 eV on average, and was about as often too wide as too narrow.", "r²SCAN+U can choose the wrong magnetic order, or give one to a crystal that really has none."], "values": {"is_altermagnet": false, "largest_spin_moment_within_a_sphere_μB": 2.8}, "structure": {"cell": {"a": 6.45, "b": 6.488, "c": 4.631}, "sites": [["Li", "1a", 0, 0, 0], ["Li", "1a", 0, 0, 0.4899], ["Li", "1d", 0.5, 0.5, 0.5997], ["Li", "4i", 0.2464, 0.297, 0.0383], ["Li", "4i", 0.2869, 0.2119, 0.5368], ["Co", "1b", 0, 0.5, 0.5458], ["Co", "1c", 0.5, 0, 0.0347], ["O", "2e", 0.2362, 0, 0.2564], ["O", "2f", 0.2494, 0.5, 0.3526], ["O", "2g", 0, 0.2447, 0.7535], ["O", "2h", 0.5, 0.2536, 0.8077]], "relaxed_in": "r²SCAN+U (U = 2.3 eV on Co)", "starting_structure": "a calculated one from the Open Quantum Materials Database"}, "ground_state": {"method": "r²SCAN+U", "program": "dft", "energy_above_hull_meV_per_atom": 35, "magnetic_order": "antiferromagnetic", "kind_of_order_is_decided_in_this_method": false}, "notes_on_the_results": {"notes": ["In the calculated order, spins are opposed in all of the Co1–Co1 pairs at 4.63 Å and in all of the Co2–Co2 pairs at 4.63 Å. An element's sites are numbered as they come in the structure. The real crystal's pattern can be another.", "It isn't an altermagnet, since a translation takes one spin's atoms to the other's, which makes the two spins' bands the same at every k-point. None of the orders that were searched is one."]}}